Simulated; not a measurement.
{"material": "amorphous Si₇₆Al₂₄ oxynitride with 13% N", "family": "silicate glasses and oxynitrides", "design": {"base": "Si", "second": "Al", "second_percent": 24, "third": null, "third_percent": 0, "fourth": null, "fourth_percent": 0, "nitrogen": 13}, "nominal_atomic_percent": {"Al": 8.68, "N": 8.3, "O": 55.54, "Si": 27.48}, "method": "One cell of this glass, which learned potentials quenched from the melt and DFT then relaxed. One cell's values scatter about the glass's. Springs kept the hot anions from pairing. So fast a quench leaves more disorder than a real glass has, and the composition may really crystallise or unmix. VASP then calculated the cells in r²SCAN+rVV10 at one k-point, without spin. A cell counts as relaxed if no force is over 0.15 eV/Å. A learned potential proposes how the ions follow a strain or a field, and directions in which it slides are pinned. That can leave one cell's modulus a fifth too high. The moduli are Voigt's averages, an upper bound. Neighbours are counted within 1.32 times the cation's usual distance to its three nearest anions, and their means are over the cations. The mean bond length averages each kind of bond's median. The formation energy is from the elements' crystals and molecules, whose runs had their own cutoff and k-meshes, with no correction. The electrons' responses are plain r²SCAN's. The spectrum is of independent electrons on a finer mesh, with the empty bands raised by HSE06's shift. Tauc's line is fitted where α is 30,000 to 200,000 per cm, and no gap is given where it ends well below the cells' lowest transitions. The index is at 633 nm, from ε∞ in a finite field, with that spectrum's dispersion.", "check_against_measurements": {"summary": "Against measurements on dense films and bulk glasses of oxides and oxynitrides, this method's mean error, and its root-mean-square error in a change, were: density 1% low and 5% (45 cases); Young's modulus 18% low and 21% (29 cases); index 1% high and 3% (34 cases); dielectric constant κ 3% low and 37% (76 cases); Tauc gap 13% low and 23% (31 cases, and 1 with no value). Over amorphous materials of all sorts, they were 1% high and 2% for 50 bond lengths, and 1% high and 13% for 53 coordination numbers. No formation energy or thermal conductivity was compared.", "properties": {"density": {"bar": "met", "least_change_taken_as_resolved": "12%"}, "Young's modulus": {"bar": "missed, with an error in a change of 21% (23% among films), against a bar of 11% and 64% for predicting no change", "least_change_taken_as_resolved": "26%"}, "refractive index": {"bar": "missed, with an error in a change of 4.1% among films, against a bar of 3.5% and 19% for predicting no change", "least_change_taken_as_resolved": "7%"}, "dielectric constant κ": {"bar": "missed, with an error in a change of 37% (45% among films), against a bar of 15% and 90% for predicting no change", "least_change_taken_as_resolved": "57%"}, "Tauc gap": {"bar": "missed, with an error in a change of 23%, against a bar of 9% and 39% for predicting no change", "least_change_taken_as_resolved": "26%"}, "mean bond length": {"bar": "missed, with an error in a change of 2.7% among films, against a bar of 2% and 22% for predicting no change", "least_change_taken_as_resolved": "4%"}, "mean coordination number": {"bar": "missed, with an error in a change of 13% (15% among films), against a bar of 10% and 69% for predicting no change", "least_change_taken_as_resolved": "17%"}}}, "atoms_in_the_cell": {"Al": 8, "N": 8, "O": 54, "Si": 27}, "density_g_per_cm3": 2.58, "youngs_modulus_gpa": 108.559, "mean_coordination": 4.0, "mean_bond_length_angstrom": 1.668, "formation_energy_ev_per_atom": -2.706, "static_dielectric_constant": 5.152, "refractive_index": 1.592, "tauc_gap_ev": 5.802, "bulk_modulus_gpa": 70.4, "shear_modulus_gpa": 43.668, "electronic_dielectric_constant": 2.498, "hse06_gap_between_levels_at_gamma_ev": 4.95, "failures": [], "structure_from_the_learned_potential": {"cubic_cell_side_angstrom": 10.799, "positions_angstrom": {"Al": [[6.435, 0.663, 2.702], [7.523, 5.663, 3.835], [4.383, 2.153, 0.901], [4.852, 10.294, 0.29], [10.17, 3.988, 5.617], [3.491, 4.366, 8.642], [9.462, 0.995, 2.418], [9.341, 10.477, 8.829]], "N": [[7.563, 1.27, 6.079], [2.963, 3.091, 1.674], [8.469, 7.212, 3.855], [0.614, 3.068, 6.741], [8.985, 3.522, 6.903], [6.501, 9.591, 10.658], [1.252, 7.417, 7.198], [8.328, 3.936, 4.489]], "O": [[4.847, 5.625, 6.382], [7.263, 4.694, 2.296], [10.111, 9.051, 8.299], [3.879, 0.979, 10.35], [9.075, 5.639, 10.466], [7.432, 7.471, 9.176], [7.412, 4.76, 8.739], [9.07, 0.73, 4.087], [0.464, 5.671, 9.06], [5.204, 8.783, 8.311], [5.147, 8.253, 5.782], [9.183, 10.301, 10.513], [8.236, 9.448, 5.656], [0.284, 0.516, 2.187], [5.734, 3.234, 0.702], [3.178, 9.663, 6.404], [1.939, 10.091, 3.913], [8.537, 8.347, 1.361], [4.601, 5.215, 1.996], [9.1, 2.673, 2.087], [5.922, 6.174, 4.195], [1.807, 10.219, 9.805], [10.321, 9.07, 3.191], [2.304, 1.207, 5.642], [0.633, 9.907, 6.169], [3.858, 4.015, 4.238], [9.862, 1.131, 8.119], [6.548, 10.47, 4.076], [9.913, 7.644, 6.06], [7.917, 0.148, 1.778], [1.693, 7.694, 9.998], [6.757, 1.962, 8.532], [7.323, 6.953, 6.224], [3.745, 9.013, 0.293], [5.374, 0.079, 6.949], [10.514, 6.611, 2.304], [1.454, 9.064, 1.464], [1.348, 1.765, 10.762], [5.062, 3.872, 8.911], [2.414, 5.491, 5.78], [3.338, 3.456, 6.877], [3.066, 6.003, 8.49], [2.584, 3.733, 9.909], [2.026, 5.311, 2.802], [1.387, 7.371, 4.334], [0.145, 5.424, 4.832], [2.308, 1.478, 8.235], [10.114, 3.386, 9.327], [0.51, 4.296, 0.598], [6.365, 3.581, 6.565], [5.06, 0.632, 1.646], [6.44, 5.828, 0.149], [6.639, 2.306, 3.174], [7.508, 10.178, 8.267]], "Si": [[7.606, 5.949, 9.814], [7.753, 3.0, 5.92], [2.174, 8.983, 0.018], [3.744, 4.63, 5.729], [5.774, 6.769, 5.666], [1.663, 6.705, 8.732], [8.442, 7.864, 5.416], [0.817, 6.165, 3.375], [4.706, 9.392, 6.843], [2.03, 10.401, 5.502], [7.878, 0.057, 4.915], [6.773, 0.724, 7.47], [1.261, 6.563, 5.748], [9.43, 7.845, 2.624], [6.432, 3.576, 8.216], [10.413, 4.768, 10.093], [7.901, 3.248, 2.949], [8.024, 9.744, 0.649], [0.846, 9.916, 2.704], [0.053, 8.631, 6.987], [3.372, 4.383, 2.692], [5.929, 4.734, 1.21], [2.301, 0.944, 9.755], [10.097, 2.694, 7.858], [2.08, 2.269, 6.839], [1.783, 3.278, 0.42], [6.625, 8.892, 9.116]]}}, "structure_relaxed_by_dft": {"cubic_cell_side_angstrom": 10.786, "positions_angstrom": {"Al": [[6.422, 0.657, 2.707], [7.513, 5.656, 3.829], [4.373, 2.138, 0.908], [4.841, 10.277, 0.291], [10.146, 3.99, 5.605], [3.487, 4.358, 8.642], [9.449, 0.999, 2.401], [9.336, 10.469, 8.813]], "N": [[7.564, 1.267, 6.074], [2.95, 3.068, 1.689], [8.455, 7.21, 3.845], [0.609, 3.08, 6.725], [8.965, 3.528, 6.901], [6.493, 9.58, 10.652], [1.263, 7.413, 7.194], [8.329, 3.936, 4.476]], "O": [[4.847, 5.624, 6.394], [7.243, 4.691, 2.29], [10.091, 9.037, 8.289], [3.866, 0.971, 10.342], [9.062, 5.63, 10.457], [7.435, 7.471, 9.161], [7.397, 4.772, 8.71], [9.07, 0.738, 4.073], [0.459, 5.648, 9.032], [5.192, 8.783, 8.312], [5.158, 8.252, 5.785], [9.173, 10.306, 10.5], [8.246, 9.439, 5.664], [0.29, 0.533, 2.189], [5.719, 3.224, 0.706], [3.175, 9.658, 6.396], [1.948, 10.083, 3.903], [8.539, 8.344, 1.352], [4.587, 5.217, 1.989], [9.076, 2.671, 2.058], [5.914, 6.161, 4.199], [1.794, 10.198, 9.781], [10.31, 9.069, 3.197], [2.306, 1.215, 5.633], [0.633, 9.899, 6.159], [3.869, 4.003, 4.235], [9.857, 1.128, 8.095], [6.555, 10.447, 4.077], [9.916, 7.626, 6.046], [7.903, 0.154, 1.779], [1.666, 7.671, 9.999], [6.767, 1.965, 8.53], [7.327, 6.938, 6.222], [3.736, 8.996, 0.282], [5.366, 0.09, 6.957], [10.509, 6.612, 2.293], [1.442, 9.057, 1.46], [1.334, 1.757, 10.75], [5.055, 3.859, 8.906], [2.42, 5.475, 5.772], [3.338, 3.451, 6.88], [3.071, 5.997, 8.499], [2.578, 3.72, 9.903], [2.027, 5.302, 2.8], [1.403, 7.365, 4.328], [0.15, 5.414, 4.819], [2.295, 1.473, 8.221], [10.095, 3.373, 9.323], [0.506, 4.293, 0.605], [6.341, 3.567, 6.548], [5.05, 0.622, 1.649], [6.429, 5.826, 0.14], [6.628, 2.299, 3.186], [7.503, 10.169, 8.261]], "Si": [[7.6, 5.95, 9.796], [7.742, 2.997, 5.909], [2.162, 8.966, 0.013], [3.753, 4.619, 5.728], [5.774, 6.762, 5.672], [1.658, 6.691, 8.724], [8.442, 7.853, 5.409], [0.82, 6.162, 3.369], [4.701, 9.39, 6.84], [2.029, 10.397, 5.493], [7.887, 0.056, 4.913], [6.774, 0.729, 7.466], [1.274, 6.556, 5.745], [9.425, 7.842, 2.621], [6.424, 3.574, 8.203], [10.401, 4.758, 10.083], [7.888, 3.244, 2.939], [8.017, 9.741, 0.648], [0.847, 9.914, 2.701], [0.057, 8.62, 6.981], [3.367, 4.372, 2.692], [5.915, 4.73, 1.201], [2.289, 0.939, 9.741], [10.085, 2.696, 7.845], [2.071, 2.276, 6.832], [1.777, 3.267, 0.429], [6.617, 8.886, 9.111]]}}, "run_times": ["melt and quench on the learned potential PET-MAD-S 1.6 (with VASP's single points, to correct its pressure), 6 runs (97 to 102 atoms): 6,839 to 7,556 s each on 4 vCPUs (AMD EPYC).", "r²SCAN+rVV10 relaxation in VASP, 6 runs (97 to 102 atoms): 289 to 490 s each on 16 vCPUs (AMD EPYC).", "r²SCAN response to a field in VASP, 4 runs (97 to 102 atoms): 682 to 2,407 s each on 16 vCPUs (AMD EPYC, Intel Xeon).", "r²SCAN response to a field in VASP (again, by damped steps, as the Born charges had missed their sum rule), 2 runs (97 to 102 atoms): 2,057 to 2,524 s each on 16 vCPUs (AMD EPYC).", "r²SCAN+rVV10 force constants in VASP, 4 runs (97 to 102 atoms): 341 to 771 s each on 16 vCPUs (AMD EPYC, Intel Xeon).", "r²SCAN+rVV10 elastic constants in VASP, 6 runs (97 to 102 atoms): 564 to 1,112 s each on 16 vCPUs (AMD EPYC, Intel Xeon).", "HSE06 levels in VASP, 4 runs (97 to 102 atoms): 85 to 241 s each on 16 vCPUs (AMD EPYC, Intel Xeon).", "r²SCAN optical spectrum in VASP, 4 runs (97 to 102 atoms): 500 to 699 s each on 16 vCPUs (AMD EPYC)."]}